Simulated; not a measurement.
{"step": "cyclo[CH(SiH3)CHCHCHCH]* → (Cp)* + SiH3*", "abbreviations": {"Cp": "cyclopentadienyl, C5H5"}, "face": "ScSi(010)", "about": "Part of a network of reactions for the thermal atomic layer deposition of ScSi on itself. The slab was cut from the crystal at rev-vdW-DF2's lattice (a = 3.975, b = 9.870, c = 3.658 Å), and is 7.6 Å thick, with its lowest 50% of atoms held and Sc and Si outermost. In rev-vdW-DF2 it had the lowest surface energy of 26 endings of 9 low-index faces that aren't polar, each in its smallest cell, at chemical potentials midway between those of the film's equilibria with its two neighbouring solids. In rev-vdW-DF2's tests of this slab with Cl, CO and an adatom, a finer k-mesh than the energies' moved an energy of adsorption by up to 0.01 eV (0.6%), a wider cell (where the site was the same) by 0.007 eV (0.3%), and more held layers by 0.02 eV (1.1%), where the percentages are of those energies' mean size. Its low work function can bring the program's warning of density in the vacuum, but 7.5 Å more vacuum moved the energies of HN(CH₃)₂, CH₃ and Br by at most 0.001 eV (0.1% of their binding).", "method": "Plane-wave PAW DFT in our DFT code. rev-vdW-DF2 made the structures and vibrations, from starts that learned potentials proposed, and r²SCAN+rVV10, optB88-vdW and RPBE are single points on those structures. optB88-vdW is close kin to rev-vdW-DF2, so their agreement shows little, and RPBE has no dispersion, so it binds large fragments too weakly. A star marks what is adsorbed. Each fragment is alone in its cell on a clean face, where a film that grows is crowded and rough. Energies are electronic, with no zero-point energy unless they say so. The slab is Sc32Si32, with its lowest 32 atoms held, in a cell of 1.16 nm² by 25 Å, with a dipole correction. Its k-mesh is 2×2 shifted for structures and 3×3 for energies, which are extrapolated from a Gaussian smearing of 0.2 eV. Each energy had a search for lower electronic states. rev-vdW-DF2's also tested for a magnet, and the other methods have spin only where it found one. Wavenumbers are with the slab held still, so by the reduced mass the stretch of a bond to one of its atoms is too low, by up to about half where that atom is much the lighter. Reactants and products are each at their lowest found, and apart, from runs that aren't among those timed here. For a metal complex that any cycle doses, a whole silane, H2, O2, O3 and N2O, that is only among the forms in which it lands from the gas. Free molecules and solids were relaxed in rev-vdW-DF2 too, in cells and meshes of their own, and each method has one cutoff for them and the slab. Atoms count as bonded within 1.22 times the sum of their covalent radii plus 0.1 Å, and hollows of different stacking aren't told apart.", "search": "The learned potential PET-MAD began 18 scans and 40 guesses with the bonds half made, and refined the lowest, which it also tried at 24 other places. Another learned potential climbed from 32 copies of the lowest tops. DFT tried 3 of the lowest paths, and a lower one may exist. Moves between sites and conformers are taken to be faster than the step. One calculator jumped between all these structures, which is the likely cause of any warning on its trajectory's energy.", "known_errors": ["Against 15 barriers of small molecules on Ru, Rh, Ir and NiAl, derived from measurements (three are those of functionals that match molecular beams, one of them RPBE), the mean absolute error was 0.41 eV (46% of the mean size) in rev-vdW-DF2, 0.50 (55%) in r²SCAN+rVV10, 0.35 (39%) in optB88-vdW and 0.16 (18%) in RPBE. On average rev-vdW-DF2 put the 7 from the gas 0.56 eV (77%) too low, the 5 splittings on the surface 0.29 eV (31%) too low and the 3 recombinations 0.28 eV (22%) too high. In rev-vdW-DF2, 29 differences between them of over 0.2 eV (0.87 on average) were 58% off, and 86% had the right sign. So rev-vdW-DF2 missed our pass mark (0.2 eV and 25%, with differences under 50% off and 85% right in sign). RPBE met it. Trends between faces are barely tested. No measured case had a halogen, a precursor or a large ligand, or was on Mo or a silicide.", "A random 162 steps were searched again on PET-MAD alone, about three times as hard and from another seed. In rev-vdW-DF2 its top was over 0.1 eV lower (about 14% of a typical barrier) in 24, and that much higher in 11. Only 10 of the lower ones were converged saddles that lead to the products, and those were at most 0.5 eV lower.", "As a test of the program alone, VASP made r²SCAN+rVV10 single points on the same structures for 1099 steps of smaller fragments without spin. Its barriers differed from our DFT code's by a mean 0.004 eV (0.6% of their mean size), and by at most 0.03."], "outcome": "The top is a saddle that was converged on DFT's forces, with a negative curvature along its mode. DFT relaxations from its two sides gave the structures before and after it. Those could stop at 0.05 eV/Å, so either may be a shelf and no true minimum.", "top_above_the_reactants_eV": {"rev-vdW-DF2": 0.4, "r²SCAN+rVV10": 0.44, "optB88-vdW": 0.41, "RPBE": 0.37, "range": "0.07 eV, 17% of their mean size (0.04 eV without RPBE)"}, "top_above_the_free_molecule_eV": {"rev-vdW-DF2": -1.78, "r²SCAN+rVV10": -1.86, "optB88-vdW": -1.83, "RPBE": -0.51, "range": "1.35 eV, 90% of their mean size (0.08 eV without RPBE)", "signs": "agree"}, "reaction_energy_eV": {"rev-vdW-DF2": -0.82, "r²SCAN+rVV10": -0.84, "optB88-vdW": -0.87, "RPBE": -1.1, "range": "0.28 eV, 31% of their mean size (0.05 eV without RPBE)", "signs": "agree"}, "rates": {"about": "By transition-state theory, at kT/h over the highest in free energy of the top and the two sides, with no tunnelling, diffusion or count of equivalent paths. Where two fragments meet, a constant is per site, and is to be multiplied by both coverages. The adsorbate's atoms vibrate harmonically on a rigid slab, with imaginary modes and those under 50 cm⁻¹ raised to that, which understates the entropy of what is loosely bound.", "°C": [200, 300, 400], "forward": {"rev-vdW-DF2_zero_point_change_to_the_top_eV": -0.02, "rev-vdW-DF2_prefactor_over_the_top_at_300_°C_per_s": "1.5e+13", "log10_rate_constant_per_s": {"rev-vdW-DF2": [9.1, 9.9, 10.4], "r²SCAN+rVV10": [8.7, 9.5, 10.1], "optB88-vdW": [9.0, 9.7, 10.3], "RPBE": [9.4, 10.1, 10.6], "range": [0.7, 0.6, 0.5], "range_without_RPBE": [0.4, 0.4, 0.3]}}, "backward": {"rev-vdW-DF2_zero_point_change_to_the_top_eV": -0.05, "rev-vdW-DF2_prefactor_over_the_top_at_300_°C_per_s": "9.2e+11", "log10_rate_constant_per_s": {"rev-vdW-DF2": [-0.4, 1.7, 3.2], "r²SCAN+rVV10": [-1.0, 1.2, 2.8], "optB88-vdW": [-1.1, 1.2, 2.8], "RPBE": [-3.2, -0.5, 1.3], "range": [2.8, 2.2, 1.9], "range_without_RPBE": [0.7, 0.5, 0.4]}}, "from_the_gas": {"about": "Of an ideal gas that is trapped at every collision, and then either leaves or takes this step, on 15 sites a nm².", "collisions_per_site_and_s_at_10_Pa": [8200.0, 7500.0, 6900.0], "log10_chance_per_collision": {"rev-vdW-DF2": [0.0, 0.0, 0.0], "r²SCAN+rVV10": [0.0, 0.0, 0.0], "optB88-vdW": [0.0, 0.0, 0.0], "RPBE": [-0.1, -0.4, -0.9], "range": [0.1, 0.4, 0.9], "range_without_RPBE": [0.0, 0.0, 0.0]}}}, "in_rev-vdW-DF2": {"apart": {"cyclo[CH(SiH3)CHCHCHCH]*": "Si to 2 Sc; H to 1 Sc (×2); C to 1 Sc (×2)", "(Cp)*": "C to 1 Sc (×5)", "SiH3*": "Si to 2 Sc; H to 1 Sc"}, "along_the_path": {"before": {"eV_against_the_top_on_the_structures_mesh": -0.28, "parting_Si1–C5_Å": 1.95, "bonded": "Si to 2 Sc; H to 1 Sc (×2); C to 1 Sc (×2)"}, "top": {"eV_against_the_top_on_the_structures_mesh": 0.0, "parting_Si1–C5_Å": 2.48, "bonded": "Si to 2 Sc and 1 Si; H to 1 Sc (×2); C to 1 Sc (×2)"}, "after": {"eV_against_the_top_on_the_structures_mesh": -0.51, "parting_Si1–C5_Å": 3.75, "bonded": "Si to 4 Sc and 1 Si; H to 2 Sc (×2); C to 1 Sc (×2)"}}, "at_the_top": {"bonds_to_the_slab_Å": {"Si1–Si(s)": [2.6], "Si1–Sc(s)": [2.72, 2.72], "H3–Sc(s)": [1.96], "H4–Sc(s)": [1.96], "C9–Sc(s)": [2.65], "C11–Sc(s)": [2.64]}, "own_bonds_Å": {"Si1–H2": 1.5, "Si1–H3": 1.67, "Si1–H4": 1.67, "C5–C7": 1.43, "C7–C9": 1.4, "C9–C11": 1.44, "C5–C13": 1.43, "C11–C13": 1.4}, "bader_charge_e": -1.23, "bader_charges_e": {"Si1": 1.39, "C5": -0.18, "C7": -0.08, "C9": -0.19, "C11": -0.19, "C13": -0.08}, "work_function_eV": {"clean": 2.93, "with_it": 3.41}, "d_band_centre_of_the_bonded_atoms_when_clean_eV": 1.38, "largest_move_of_a_slab_atom_Å": 0.14, "wavenumbers_cm-1": "163i 49 72 81 123 178 205 216 277 442 542 577 584 601 698 706 739 755 795 799 849 856 971 990 1028 1030 1101 1183 1222 1225 1324 1344 1345 1380 1399 1419 2082 2998 3012 3057 3115 3117", "structure_Å": "Si1 0.00 0.00 1.82; H2 0.68 0.74 2.94; H3 1.17 -1.19 1.90; H4 -1.29 1.06 1.90; C5 -1.40 -1.53 3.17; H6 -0.84 -0.92 3.88; C7 -2.80 -1.35 2.92; H8 -3.36 -0.43 3.10; C9 -3.33 -2.56 2.47; H10 -4.40 -2.81 2.39; C11 -2.28 -3.54 2.47; H12 -2.43 -4.62 2.39; C13 -1.11 -2.91 2.92; H14 -0.15 -3.39 3.10; Si(s) 0.87 0.94 -0.44; Sc(s) -1.86 0.87 0.04; Sc(s) 1.02 -1.78 0.04; Sc(s) -4.27 -1.82 0.11; Sc(s) -1.46 -4.40 0.11"}}, "run_times": ["a search for a fragment's poses with the learned potential PET-MAD (78 atoms): 862 s on 16 vCPUs (Intel Xeon).", "a search for a step's saddles with the learned potential PET-MAD (78 atoms): 1,114 s on 16 vCPUs (AMD EPYC).", "rev-vdW-DF2 search for a saddle and its ends in our DFT code, with the learned potential PET-MAD choosing the steps, 2 runs (78 atoms): 687 to 1,023 s each on 16 vCPUs (AMD EPYC, Intel Xeon).", "rev-vdW-DF2 relaxation of a slab in our DFT code (64 atoms): 66 s on 16 vCPUs (Intel Xeon).", "rev-vdW-DF2 single point on a slab in our DFT code, with a search for lower electronic states, 3 runs (64 to 78 atoms): 26 to 242 s each on 16 vCPUs (AMD EPYC, Intel Xeon).", "r²SCAN+rVV10 single point on a slab in our DFT code, with a search for lower electronic states, 2 runs (64 to 78 atoms): 94 to 99 s each on 16 vCPUs (AMD EPYC).", "optB88-vdW single point on a slab in our DFT code, with a search for lower electronic states, 2 runs (64 to 78 atoms): 34 to 62 s each on 16 vCPUs (AMD EPYC).", "RPBE single point on a slab in our DFT code, with a search for lower electronic states, 2 runs (64 to 78 atoms): 48 to 122 s each on 16 vCPUs (Intel Xeon).", "searches for saddles and their ends with a learned potential, and not DFT (78 atoms): 22 s on one shared H100.", "rev-vdW-DF2 force constants of an adsorbate by finite differences in our DFT code, 3 runs (78 atoms): 312 to 949 s each on 16 vCPUs (AMD EPYC, Intel Xeon)."]}